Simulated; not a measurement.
{"formula": "Cd4OS3", "space_group": "Pmn2_1", "property": "point defect", "of": {"defect": "O vacancy"}, "method": {"name": "HSE06 supercell at one k-point, with the atoms held where r²SCAN left them after a search in PBEsol, and corrected for its size", "program": "VASP 6.6.1, with our DFT code for the band gap and the permittivities, and pydefect 0.10.1 for the correction", "known_error": "Seven anion vacancies' levels were 0.5 eV from measured ones on average."}, "notes": ["Charges from +2 to 0 were calculated, in a supercell of 48 atoms whose images lie 9.5 Å apart. There, at one mean-value k-point, away from Γ, VASP relaxed seven defect structures with PBEsol, and then, with r²SCAN, the best at each charge that the defect held. A relaxation stops, often at its first step in the second functional, once it is predicted to gain under 4 meV more in the first or 8 meV in the second, and that gain is counted. One that runs out of steps may have up to 50 meV left. The size correction (after Kumagai and Oba) uses a static permittivity of 9.5 to 10.3 by axis.", "The remaining notes are on the crystal's structure and ground state.", "The gap of an oxide of Zn, Cd, In or tetravalent Sn in r²SCAN is often half the real one."], "caution": "Some of these results are doubtful; see the notes after them.", "values": {"host_band_gap_eV": 1.77, "stable_charges": [2, 0], "further_charges_may_be_stable": true, "transition_levels": [{"charges": "+2/0", "above_valence_band_eV": 1.04, "below_conduction_band_eV": 0.73}]}, "structure": {"cell": {"a": 8.03, "b": 6.96, "c": 6.507}, "sites": [["Cd", "2a", 0, 0.1262, 0], ["Cd", "2a", 0, 0.8214, 0.4485], ["Cd", "4b", 0.2285, 0.6793, 0.0023], ["O", "2a", 0, 0.8263, 0.1096], ["S", "2a", 0, 0.1543, 0.6091], ["S", "4b", 0.2465, 0.3294, 0.1117]], "relaxed_in": "r²SCAN", "starting_structure": "a calculated one from the Alexandria database"}, "ground_state": {"method": "r²SCAN", "program": "our DFT code", "energy_above_hull_meV_per_atom": 37, "magnetic_order": "none"}, "notes_on_the_results": {"notes": ["VASP then ran HSE06 on three of the defect's structures and on the perfect cell, with the atoms held. Those are the states that were stable in r²SCAN or might become so, and the hybrid hasn't tested any other charge. The valence-band top is the perfect cell's highest level, moved by r²SCAN's step from its k-point to the true top, and the gap of 1.8 eV is HSE06's by our DFT code.", "As the Fermi level rises through the gap, the defect's charge goes from +2 to 0. (+2/0) lies 1.04 eV above the valence-band top and 0.73 eV below the conduction-band bottom. It takes more than one electron at once (negative U), and there the charge +1 lies 0.46 eV higher. No negative state was found to be stable in the gap.", "Counting from the valence-band top, the study from r²SCAN's energies, in the same gap, has (+2/0) at 0.88 eV.", "At a charge of +2, its 4 nearest Cd (at first 2.21 Å away) move about 0.7 Å outwards. At a charge of 0, its 4 nearest Cd (at first 2.21 Å away) move about 0.25 Å inwards.", "No run was made at a negative charge, since the search stops where PBEsol shows no level of the defect's own for more electrons, so such a state isn't ruled out."]}, "run_times": {"this_property": ["Our DFT code, r²SCAN single point (16 atoms, 36 k-points): 18 s on 4 vCPUs (AMD EPYC).", "Our DFT code, HSE06 single point (16 atoms, 54 k-points): 3.5 min on 16 vCPUs (AMD EPYC).", "Our DFT code, r²SCAN single point with band energies (16 atoms, 54 k-points, bands at 4 k-points): 21 s on 4 vCPUs (AMD EPYC).", "Our DFT code, r²SCAN DFPT Γ-point phonons, permittivity and Born charges with their ground state (16 atoms, 72 k-points, 336-point k-mesh for the density and further k-points of its own for the field's response): 6.7 min on 16 vCPUs (AMD EPYC).", "pydefect, finite-size charge corrections, 8 runs: 2 to 3 s each on 4 vCPUs (AMD EPYC), summing to 18 s.", "Its runs, timed or not, include those on the perfect crystal, and the semilocal search for the defect's structures."]}}